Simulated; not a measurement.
{"formula": "Pd3AgTe", "space_group": "P2_1/m", "property": "relaxed structure and formation energy", "method": {"name": "r²SCAN", "program": "our DFT code", "known_error": "On compounds other than oxides and halides in our tests, it missed measured formation enthalpies by 0.06 eV per atom and volumes by 1.6% on average. Its competing phases and elements may have used any of our builds. Put on one zero, their energies agreed within 0.13 meV per atom in nine of ten, but about one magnetic run in fifty ended in another state."}, "notes": ["The values with spin–orbit coupling rest on a further run, with no atom moved. All the others leave it out. In our tests on six compounds, our DFT code and VASP differed by 0.01 eV per atom on average in the coupling's effect on the formation energy.", "The hull is built from a list of measured and predicted phases of these elements, in the same method. Most of those were relaxed by a learned potential and then loosely by DFT, which in a few left the potential's cell as it was.", "In our tests the cohesive energies of 22 transition metals missed by 0.4 eV per atom on average, and a compound carries its elements' errors in proportion.", "The states at the Fermi level are averaged over about 0.1 eV.", "A label such as Pd1 counts that element's sites, in the structure's order.", "The formation energy is relative to fcc Pd (ferromagnetic in r²SCAN, unlike the real metal; the moments lower that metal by about 10 meV per Pd atom), fcc Ag and trigonal Te.", "Our list of phases has no other structure of this formula, so none was compared."], "values": {"formation_energy_eV_per_atom": -0.204, "energy_above_hull_meV_per_atom": 34, "cohesive_energy_eV_per_atom": 3.69, "band_gap_eV": 0.0, "states_at_fermi_level_per_eV_per_atom": 0.35, "unenhanced_sommerfeld_coefficient_mJ_per_K2_per_mol_of_atoms": 0.83, "density_g_per_cm3": 10.73, "volume_Å3_per_atom": 17.17, "magnetic_order": "none", "formation_energy_with_spin_orbit_eV_per_atom": -0.193, "band_gap_with_spin_orbit_eV": 0.0, "states_at_fermi_level_with_spin_orbit_per_eV_per_atom": 0.36, "dimensions_of_bonding": 3, "is_polar": false, "nearest_neighbours_Å": {"Pd–Te": 2.69, "Pd–Ag": 2.78}, "neighbours": {"Pd1": "3 Te (2 at 2.69 and 1 at 2.75 Å), 2 Ag at 2.78 and 2.86 Å and 7 Pd at 2.84 to 3.14 Å", "Pd2": "2 Te at 2.73 Å, 3 Ag (2 at 2.80 and 1 at 2.94 Å) and 7 Pd at 2.86 to 3.14 Å", "Pd3": "4 Te (1 at 2.70, 2 at 2.95 and 1 at 3.32 Å), 4 Pd (1 at 2.84, 2 at 2.92 and 1 at 2.94 Å) and 4 Ag (1 at 2.84, 1 at 2.88 and 2 at 2.92 Å)", "Ag": "9 Pd at 2.78 to 2.94 Å and 3 Te (2 at 3.17 and 1 at 3.20 Å) [2 more Te at 3.72 Å]", "Te": "9 Pd (8 at 2.69 to 2.95 and 1 at 3.32 Å) and 3 Ag (2 at 3.17 and 1 at 3.20 Å) [TePd₉Ag₃ anticuboctahedron]"}, "lowest_mixture_of_other_formulas": [{"formula": "Pd6Ag5Te", "space_group": "Immm", "share_of_atoms": 0.48, "formation_energy_eV_per_atom": -0.144, "structure_is_from": "Alexandria"}, {"formula": "Pd3Te2", "space_group": "R32", "share_of_atoms": 0.314, "formation_energy_eV_per_atom": -0.398, "structure_is_from": "OQMD"}, {"formula": "Pd5Te", "space_group": "C2/m", "share_of_atoms": 0.206, "formation_energy_eV_per_atom": -0.208, "structure_is_by_analogy": true}], "energy_above_that_mixture_meV_per_atom": 34}, "structure": {"cell": {"a": 4.917, "b": 4.782, "c": 7.571, "beta": 105.32}, "sites": [["Pd", "2e", -0.007, 0.25, 0.3917], ["Pd", "2e", 0.5914, 0.25, 0.6044], ["Pd", "2e", 0.8307, 0.25, 0.003], ["Ag", "2e", 0.4079, 0.25, 0.2026], ["Te", "2e", 0.1575, 0.25, 0.7676]], "relaxed_in": "r²SCAN", "before_relaxation": {"source": "a calculated one from the Alexandria database", "space_group": "P2_1/m", "cell": {"a": 4.954, "b": 4.797, "c": 7.658, "beta": 105.91}, "sites": [["Pd", "2e", 0.0067, 0.25, 0.3938], ["Pd", "2e", 0.603, 0.25, 0.6027], ["Pd", "2e", 0.8303, 0.25, 0.0029], ["Ag", "2e", 0.4138, 0.25, 0.2032], ["Te", "2e", 0.167, 0.25, 0.7719]]}}, "notes_on_the_results": {"notes": ["DFT reaches this structure both by itself and after a learned potential has taken the relaxation's first steps. No distortion of lower symmetry was looked for, except any that an order of spins or orbitals brings, so the crystal may be unstable against one.", "Through its 3 Te, Pd1 shares edges with 3 Pd and 1 Ag, and corners with 18 Pd (Pd–Te–Pd 63 to 161°) and 7 Ag. Through its 2 Te, Pd2 shares an edge with 1 Pd, and corners with 14 Pd (Pd–Te–Pd 63 to 175°) and 6 Ag. Through its 4 Te, Pd3 shares a face with 1 Ag, edges with 6 Pd and 2 Ag, and corners with 20 Pd (Pd–Te–Pd 97 to 175°) and 5 Ag. Through its 3 Te, Ag shares a face with 1 Pd, edges with 3 Pd and 2 Ag, and corners with 18 Pd and 2 Ag (Ag–Te–Ag 98°).", "No lower state came from starting with parallel spins."]}, "run_times": {"relaxation_and_ground_state": ["The learned potential PET-MAD, first guess at the structure, which DFT may not use (10 atoms): 9 s on 4 vCPUs (Intel Xeon).", "Our DFT code, r²SCAN single point, 3 runs (10 atoms): from 14 s (192 k-points, light settings) to 16 s (60 k-points, spin-polarised) on 4 vCPUs (AMD EPYC), summing to 45 s.", "Our DFT code, r²SCAN single point, 3 runs (10 atoms): from 9 s to 11 s (both of those: 192 k-points, spin-polarised, light settings) on 16 vCPUs (AMD EPYC), summing to 31 s.", "Our DFT code, r²SCAN relaxation, 3 runs (10 atoms): from 9 s (90 k-points, 4 steps) to 20 s (490 k-points, 5 steps) on 16 vCPUs (AMD EPYC), summing to 44 s.", "Our DFT code, r²SCAN single point with band energies (10 atoms, 270 k-points, bands at 368 k-points): 16 s on 16 vCPUs (AMD EPYC).", "Our DFT code, r²SCAN single point with density of states (10 atoms, 120 k-points, 960-point k-mesh for the density of states): 13 s on 16 vCPUs (AMD EPYC).", "Our DFT code, r²SCAN+SOC single point with density of states (10 atoms, 120 k-points, 960-point k-mesh for the density of states): 53 s on 16 vCPUs (AMD EPYC).", "Together these used 45 vCPU-minutes."]}}